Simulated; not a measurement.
{"formula": "PdSeO3", "space_group": "P2_1/m", "property": "point defect", "of": {"defect": "interstitial Li"}, "method": {"name": "r²SCAN+rVV10 supercell at one k-point, searched from several starting structures in PBEsol, corrected for its size, and set against HSE06's band edges", "program": "VASP 6.6.1, with our DFT code for the band edges and the permittivity, our DFT code for the search for higher spins, and pydefect 0.10.1 for the correction", "known_error": "This sort of defect wasn't checked systematically, but donors' levels deeper than 0.1 eV were 0.4 eV from measured ones on average, and anion vacancies' 0.6 eV; formation energies were 0.5 eV off for Schottky and Frenkel pairs, nearly all in halides, and a like calculation of neutral oxygen vacancies was 0.8 eV off."}, "notes": ["Charges from +1 to −1 were calculated, in a supercell of 60 atoms whose images lie 9.9 Å apart. There, at one mean-value k-point, away from Γ, VASP relaxed four defect structures with PBEsol, and then, with r²SCAN+rVV10, the best at each charge that the defect held. A relaxation stops, often at its first step in the second functional, once it is predicted to gain under 4 meV more in the first or 8 meV in the second, and that gain is counted. One that runs out of steps may have up to 50 meV left. The size correction (after Kumagai and Oba) uses a static permittivity of 5.1 to 7.5 by axis.", "By these energies the crystal can't form from O₂ at 1000 K and 1 bar (−1.10 eV for O), so, of the growths that its competing phases allow, the one that needs the least of that gas is taken, whether or not it is the best. These energies put the crystal 5 meV per atom above its competing phases of other formulas, which is within the functional's error, so it is taken as level with them, which narrows the chemical potentials' range or fixes them. From its element at 0 K, whatever else that would form, it costs 3.56 eV less.", "The remaining notes are on the crystal's structure and ground state.", "In our tests on compounds of Rh, Ir, Pd, Pt or Au with oxygen or a halogen, the gap in r²SCAN+rVV10 was typically 30 to 50% narrower than HSE06's, which may itself be too wide."], "caution": "Some of these results are doubtful; see the notes after them.", "values": {"host_band_gap_eV": 2.84, "stable_charges": [1, 0], "further_charges_may_be_stable": true, "transition_levels": [{"charges": "+1/0", "above_valence_band_eV": 1.97, "below_conduction_band_eV": 0.88}], "formation_energy_with_fermi_level_at_valence_band_top_eV": {"+1": -0.1, "0": 1.87}, "formation_energy_with_fermi_level_in_mid_gap_eV": 1.32, "growth_for_these_energies": {"chemical_potentials_from_elements_at_0_K_eV": {"Li": -3.56}, "in_equilibrium_with": ["solid PdO from the Materials Project", "solid PdSe₂O₅ from the Materials Project", "solid PdSe from the Materials Project", "solid Li₂SeO₃ (structure by analogy)"]}, "unpaired_electrons": {"+1": 0, "0": 1}, "capture_of_a_carrier": {"charge_before": 0, "captures": "hole", "zero_phonon_line_eV": 1.97, "relaxation_energy_eV": 0.19, "mean_phonon_energy_meV": 55, "huang_rhys_factor": null, "classical_barrier_to_nonradiative_capture_eV": null, "emission_peak_if_radiative_eV": 1.78, "emission_width_at_300_K_eV": 0.27}}, "structure": {"cell": {"a": 3.87, "b": 6.385, "c": 6.112, "beta": 96.4}, "sites": [["Pd", "2a", 0, 0, 0], ["Se", "2e", 0.4376, 0.25, 0.6696], ["O", "2e", 0.2926, 0.25, 0.9411], ["O", "4f", 0.2966, 0.5395, 0.2901]], "relaxed_in": "r²SCAN+rVV10", "starting_structure": "a measured one from the Crystallography Open Database"}, "ground_state": {"method": "r²SCAN+rVV10", "program": "our DFT code", "energy_above_hull_meV_per_atom": 5, "magnetic_order": "none"}, "notes_on_the_results": {"notes": ["Aligned by the mean electrostatic potential, HSE06's valence-band top lies 0.87 eV below r²SCAN+rVV10's, and its conduction-band bottom 0.63 eV above r²SCAN+rVV10's, whose gap is 1.34 eV with the supercell's settings. Unless it is said below, a deep level stays put while those edges move, so its depth changes by that edge's shift.", "At a charge of +1, it has 3 O at 1.94 to 1.99 Å. At a charge of 0, with one unpaired electron and 59% of the atoms' spin on four Pd, it has 3 O at 1.94 to 2.00 Å. At a charge of −1, with two unpaired electrons and 68% of the atoms' spin on two Pd, it has 3 O at 1.92 to 2.03 Å.", "Where a closed shell's last filled and first empty orbitals lay close in energy and were at least partly localised, our DFT code relaxed it in r²SCAN+rVV10 both without spin and as a triplet. For the charge of −1, where they lay 0.07 eV apart, the triplet was then relaxed in VASP too, and there it lies 1.42 eV lower than the closed shell once the spread carriers have moved with the band edges (0.17 eV lower before), and so takes its place. No state with opposed spins and no net moment was sought.", "At a charge of 0 the defect can capture a hole from the valence-band top, which frees 1.97 eV. The atoms then move, by 1.0 amu^½ Å in mass-weighted distance, and give 0.19 eV to phonons, so the emission peaks at 1.78 eV. Of that relaxation, 0.10 eV is the correction for the cell's size, mostly for the ions' polarisation beyond it. The motion and its forces are only those within the cell. By the forces that set off that motion, the phonons' mean energy is 55 meV. That makes the band 0.24 eV wide at half its height in the cold, and 0.27 eV at 300 K. The classical barrier to capture and the Huang–Rhys factor are too sensitive to the small forces that were left on the initial structure to be given. Any error in HSE06's gap passes into these energies. Stiff modes rule the phonons' mean energy, so a Huang–Rhys factor made from it would be a lower bound. In our tests in GaN, this method's emission peaks were 0.15 to 0.9 eV too low.", "At a charge of −1 the defect has more electrons than its kind usually holds. The extra electrons may be trapped on the host's atoms beside it, and no run shows whether they would be lower if trapped far away.", "At a charge of −1, but for the move of the conduction-band bottom to HSE06's, electrons are bound hardly more deeply than in the perfect crystal, if at all, and may lie on the host. So that charge isn't counted. Whether a charge more negative than 0 is stable isn't known, since that turns on an energy that this method can't give.", "These numbers aren't settled, and are only for information. With the Fermi level at the valence-band top, the formation energy came out at 4.22 eV at a charge of −1. Counted from the valence-band top, the runs put the level (0/−1) at 2.35 eV.", "With the Fermi level less than 0.10 eV above the valence-band top its energy is below zero, so it would form until it had pushed the Fermi level back.", "Each charge's spin was chosen at a k-point that splits degenerate levels, and in PBEsol unless another came close there or a triplet was run as above, so a higher one may be the true one. Only its likeliest places were calculated, so a lower one may have been missed. Only the nearest neighbours are listed, so longer bonds may be left out. In such a compound of Pd, HSE06's gap may be too wide as well as too narrow, and the levels' depths err with it. The edges' error also passes into the formation energies of charged states, and of those with a shallow or localised carrier."]}, "run_times": {"this_property": ["Our DFT code, r²SCAN single point, 2 runs (10 atoms): 4 s (60 k-points) and 9 s (240 k-points) on 4 vCPUs (Intel Xeon 6975P-C).", "Our DFT code, r²SCAN single point with band energies, 4 runs (10 atoms): from 6 s (60 k-points, bands at 29 k-points) to 31 s (60 k-points, bands at 144 k-points) on 4 vCPUs (Intel Xeon), summing to 61 s.", "Our DFT code, HSE06 single point with band energies (10 atoms, 112 k-points, bands at 3 k-points): 76 s on 16 vCPUs (AMD EPYC).", "Our DFT code, r²SCAN DFPT Γ-point phonons, permittivity and Born charges with their ground state (10 atoms, 108 k-points, further k-points of its own for the field's response): 64 s on 4 vCPUs (AMD EPYC 9R45).", "pydefect, finite-size charge corrections, 9 runs: 2 to 4 s each on 4 vCPUs (AMD EPYC), summing to 24 s.", "Our DFT code, r²SCAN+rVV10 relaxation of a supercell's atoms, to compare its spins, 2 runs (61 atoms, 1 k-point): 3.5 min (4 steps) and 13 min (spin-polarised, 11 steps) on 4 vCPUs (Intel Xeon).", "Its runs, timed or not, include those on the perfect crystal, and any on an element, but not those behind its hull of competing phases."]}}